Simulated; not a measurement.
{"formula": "Sc4AsPTe2", "space_group": "P2/m", "property": "plasma frequency and Fermi velocity", "method": {"name": "r²SCAN", "program": "The DFT code and BoltzTraP2 26.3.1", "known_error": "In our tests on 28 metals, its plasma frequencies missed the measured ones by 13% in the median and were mostly too high, most of all in the magnets Fe and FeSn, at 1.7 and 2.6 times the measured."}, "notes": ["BoltzTraP2 interpolated the bands from 2322 irreducible k-points. The sums over the Fermi surface are at 300 K, without spin–orbit coupling. The plasma frequency is Drude's, unscreened. All electrons are taken to have one mean free path λ, which isn't calculated. Correlations that make electrons heavier are left out."], "structure": {"cell": {"a": 6.835, "b": 3.939, "c": 7.038, "beta": 108.82}, "sites": [["Sc", "2m", 0.2703, 0, 0.7917], ["Sc", "2n", 0.2435, 0.5, 0.2111], ["As", "1a", 0, 0, 0], ["P", "1e", 0.5, 0.5, 0], ["Te", "1f", 0, 0.5, 0.5], ["Te", "1g", 0.5, 0, 0.5]], "relaxed_in": "r²SCAN", "starting_structure": "a calculated one from the Alexandria database"}, "values": {"plasma_frequency_eV": 3.5, "rms_fermi_velocity_1e5_m_per_s": 4.75, "resistivity_times_mean_free_path_1e-16_ohm_m2": 19.9, "lowest_plasma_frequency_eV": 2.26, "highest_plasma_frequency_eV": 4.0, "resistivity_times_mean_free_path_along_best_axis_1e-16_ohm_m2": 15.2, "resistivity_times_mean_free_path_along_worst_axis_1e-16_ohm_m2": 45.7}, "ground_state": {"method": "r²SCAN", "program": "dft", "energy_above_hull_meV_per_atom": 38, "magnetic_order": "none"}, "notes_on_the_results": {"notes": ["The plasma frequency is 4.00 eV along b, 3.95 along a and 2.26 normal to the ab plane, with a root mean square of 3.50. On their own k-mesh, these sums have 0.47 states per eV and atom at the Fermi level.", "The resistivity times λ is 15.2 × 10⁻¹⁶ Ω m² along b, 15.8 along a and 45.7 normal to the ab plane, with a harmonic mean of 19.9."]}, "run_times": {"this_property": ["r²SCAN single point with band energies, 7 runs (8 atoms, 250 k-points): from 11 s (bands at 113 k-points) to 38 s (bands at 2,322 k-points) on 16 vCPUs (AMD EPYC), summing to 1.8 min.", "BoltzTraP2, band interpolation and Boltzmann transport, 4 runs (8 atoms, 4 bands): from 2 s (113 irreducible k-points) to 23 s (2,322 irreducible k-points) on 4 vCPUs (AMD EPYC), summing to 32 s.", "Together these used 31 vCPU-minutes."]}}